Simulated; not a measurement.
{"material": "amorphous SiO₂/largely crystalline HfO₂ with an oxide layer of Ba", "family": "dipole layers between amorphous silica and largely crystalline hafnia", "design": {"dopant": "Ba", "codopant": null, "share": 50}, "added_cations_1e14_per_cm2": {"Ba": 7.26}, "method": "Learned potentials made this structure. NEP89 quenched the two films, and PET-MAD relaxed them, and then, with every mass set to 25 u, melted the middle of the stack at 5000 K, held it at 3200 K for 4.5 ps, cooled it to 1400 K in 9 ps and then to 100 K, and relaxed it. r²SCAN at 500 eV (PAW, Γ point, dipole correction) then relaxed it for up to 12 steps, towards 0.12 eV/Å. Atoms tagged 0 stayed where the potentials put them, and those tagged 2 moved as one body. The undoped stacks' and crystalline oxides' values were calculated beforehand in the DFT code, with the same PAW files. A threshold shift is the vacuum step of a blank, which is the same stack with a layer of HfO₂, less this stack's.", "check_against_measurements": "This method missed its check: for six elements, differences between mean shifts were 0.32 V off, where 0.25 was allowed and predicting no change gives 0.44. That supports a large change's direction, and not its size. The other quantities are unchecked. No measured shift was compared for Ba.", "limits": "There is no silicon channel, gate metal or fixed charge, and the layer was put at the interface by hand. The potentials have no explicit long-range electrostatics. PET-MAD's energies favour large dipoles more than r²SCAN's do, so it probably exaggerates differences between layers. The slab's free faces can set its gap. The melt's height is fixed by an assumed volume for each oxide, which the added thickness mostly repeats.", "note": "This is one small glass. Its step scatters from glass to glass by 0.6 to 1.2 V, depending on the layer, so only the mean of many is a prediction. A state's shares are as the DFT code divides it among the atoms, and another division would give other shares.", "zero_of_the_shifts": "The blank only adds HfO₂ to HfO₂, which should shift nothing, yet its vacuum step lies 0.26 ± 0.05 V from that of the stack with no layer, for an unknown cause. So the zero of these shifts is unsure by about that much, and those from the blank were mostly more negative than the measured ones.", "threshold_shift_of_all_cells_V": {"mean": -1.329, "standard_error": 0.079, "cells": 126, "mean_from_the_stack_with_no_layer": -1.066}, "r2SCAN": {"vacuum_step_hafnia_less_silica_eV": -1.639, "slab_gap_eV": 3.508, "highest_filled_state_shares": {"Si": 0.05, "O": 0.94, "Hf": 0.0, "Ba": 0.01}, "lowest_empty_state_shares": {"Si": 0.0, "O": 0.4, "Hf": 0.59, "Ba": 0.0}, "threshold_shift_V": 0.166, "largest_force_left_eV_per_angstrom": 0.279, "dopants": {"Ba": {"effective_coordination_number": 5.1, "oxygen_bond_angstrom": 2.658, "share_of_its_oxygens_on_Si": 0.53, "share_of_its_oxygens_on_Hf": 0.47}}, "Si_O_Si_bridges": 44, "oxygens_on_one_Si": 8, "O_O_bonds": 0}, "structure_from_the_learned_potentials": {"cell_angstrom": [10.5, 10.5, 30.0], "elements": "Si Si O O O O O Si O O Si O O O Si O O O Si O O Si Si O O O O Si O O O O Si O Si O Si O Si O O O O O Si O Si Si Si O O Si Si O O O O O O Si O O O O O Si O Si Si O Si O O O O Hf O Hf Hf Hf O O O O O O Hf Hf Hf O O O Hf Hf Hf O O O O O Hf O O O O Hf Hf O O Hf O Hf O O O Hf Hf O O O Hf Hf O O Hf O Hf Hf O Hf O Hf O O O O O O O O O O O O Ba O Ba O O O O Ba O O Ba Ba Ba O Ba Ba", "tags": "0001110101000000110010010001101100011110110111111000000001011011000101102221221221121121121221121121222211112222121212121211112221221111111122221111111111111111", "positions_angstrom": [[7.484, 8.54, 6.339], [7.099, 0.85, 6.328], [1.597, 6.34, 5.997], [4.587, 10.164, 11.664], [3.572, 3.257, 13.433], [5.658, 1.916, 12.195], [4.735, 9.194, 9.006], [1.53, 9.73, 11.184], [6.748, 2.186, 5.461], [9.864, 1.291, 11.412], [2.865, 2.581, 6.464], [6.34, 3.605, 7.572], [8.898, 7.745, 6.386], [1.711, 3.65, 6.027], [1.023, 4.974, 6.638], [5.766, 0.5, 7.227], [4.285, 6.826, 10.842], [8.283, 6.507, 11.536], [5.43, 6.338, 6.103], [4.28, 2.982, 5.824], [3.984, 1.825, 10.258], [6.027, 9.98, 8.478], [9.657, 0.68, 8.158], [5.889, 2.641, 14.684], [5.428, 6.012, 7.718], [2.886, 7.628, 7.954], [1.308, 4.886, 8.24], [2.802, 4.633, 13.939], [1.558, 6.196, 10.457], [9.919, 5.189, 6.447], [6.282, 0.46, 9.812], [2.74, 5.515, 12.543], [6.574, 5.019, 8.355], [10.076, 2.051, 8.952], [5.82, 3.424, 6.031], [1.548, 3.019, 10.38], [5.178, 0.987, 10.914], [4.165, 8.642, 13.739], [3.136, 5.781, 10.953], [6.456, 7.503, 5.673], [4.051, 0.791, 13.994], [9.736, 4.964, 10.015], [7.07, 8.876, 7.887], [0.017, 9.174, 11.462], [4.78, 2.215, 13.622], [6.904, 4.773, 9.932], [8.285, 5.038, 10.881], [3.736, 9.991, 13.068], [9.276, 10.215, 11.034], [3.097, 2.569, 8.064], [2.08, 8.963, 5.868], [1.762, 10.338, 6.698], [2.645, 7.499, 6.349], [8.332, 1.097, 7.348], [2.472, 10.2, 8.142], [7.482, 9.965, 5.527], [10.321, 6.966, 8.397], [2.441, 8.753, 10.311], [4.007, 6.961, 5.66], [0.474, 5.758, 9.335], [2.142, 9.995, 12.665], [2.395, 1.121, 5.943], [9.279, 10.152, 9.381], [3.579, 4.442, 10.081], [0.201, 0.15, 7.027], [9.241, 6.435, 7.276], [7.943, 5.784, 7.967], [0.454, 1.847, 10.3], [3.154, 8.936, 8.876], [8.002, 10.016, 11.923], [3.04, 2.992, 9.647], [5.884, 4.93, 5.375], [5.649, 4.128, 22.608], [5.652, 7.629, 22.602], [8.177, 0.635, 22.803], [0.153, 7.63, 20.45], [8.174, 7.633, 22.8], [4.393, 0.628, 24.186], [5.666, 0.813, 20.491], [9.642, 4.131, 24.198], [2.923, 7.625, 22.793], [4.182, 10.457, 19.436], [9.51, 9.566, 20.382], [0.402, 0.641, 22.604], [9.025, 2.252, 17.058], [1.577, 5.837, 21.004], [4.394, 4.126, 24.191], [8.22, 2.482, 18.795], [2.644, 9.278, 18.926], [5.683, 2.38, 24.566], [4.304, 5.803, 20.894], [0.398, 4.129, 22.615], [9.643, 7.632, 24.187], [2.883, 5.892, 19.434], [8.191, 5.837, 19.221], [3.243, 2.374, 24.62], [1.22, 0.372, 18.74], [9.407, 4.225, 18.954], [0.434, 9.383, 24.549], [6.749, 7.538, 18.871], [1.811, 9.379, 23.081], [0.4, 7.627, 22.604], [2.927, 0.632, 22.795], [3.244, 9.376, 24.607], [8.26, 5.777, 17.119], [0.39, 0.647, 20.522], [5.477, 4.108, 20.383], [6.859, 4.063, 18.825], [8.493, 5.887, 24.619], [9.646, 0.632, 24.189], [5.653, 0.639, 22.606], [1.807, 2.379, 23.094], [9.595, 5.883, 20.751], [5.682, 9.38, 24.553], [4.432, 2.429, 20.331], [7.059, 5.881, 23.091], [0.293, 4.09, 20.452], [8.174, 4.132, 22.812], [8.287, 9.369, 17.15], [3.244, 5.881, 24.617], [5.516, 7.456, 20.49], [7.061, 9.383, 23.09], [1.522, 2.392, 20.945], [1.539, 4.39, 18.852], [7.946, 9.229, 19.112], [6.871, 2.479, 20.971], [4.391, 7.626, 24.181], [1.806, 5.876, 23.094], [8.495, 9.382, 24.618], [8.216, 7.553, 16.234], [0.433, 5.883, 24.565], [7.059, 2.382, 23.096], [2.572, 9.384, 16.998], [9.594, 2.13, 20.221], [9.275, 7.573, 18.904], [1.594, 9.322, 20.915], [4.012, 7.678, 19.153], [6.554, 9.314, 20.857], [6.846, 5.871, 20.868], [4.268, 4.631, 18.621], [8.495, 2.381, 24.625], [5.682, 5.88, 24.558], [0.435, 2.378, 24.568], [2.923, 4.128, 22.809], [3.022, 2.294, 18.351], [9.844, 7.672, 15.211], [0.236, 10.046, 16.315], [6.648, 7.212, 15.195], [1.493, 7.453, 18.946], [8.42, 3.932, 12.023], [7.133, 0.677, 19.03], [4.212, 7.722, 15.935], [1.264, 4.457, 14.404], [1.428, 0.555, 10.286], [0.01, 4.506, 16.607], [6.184, 7.824, 12.099], [10.498, 6.527, 12.864], [3.68, 5.303, 15.13], [5.934, 4.621, 16.263], [8.1, 1.98, 13.294]]}, "structure_after_r2SCAN": {"cell_angstrom": [10.5, 10.5, 30.0], "elements": "Si Si O O O O O Si O O Si O O O Si O O O Si O O Si Si O O O O Si O O O O Si O Si O Si O Si O O O O O Si O Si Si Si O O Si Si O O O O O O Si O O O O O Si O Si Si O Si O O O O Hf O Hf Hf Hf O O O O O O Hf Hf Hf O O O Hf Hf Hf O O O O O Hf O O O O Hf Hf O O Hf O Hf O O O Hf Hf O O O Hf Hf O O Hf O Hf Hf O Hf O Hf O O O O O O O O O O O O Ba O Ba O O O O Ba O O Ba Ba Ba O Ba Ba", "tags": "0001110101000000110010010001101100011110110111111000000001011011000101102221221221121121121221121121222211112222121212121211112221221111111122221111111111111111", "positions_angstrom": [[7.484, 8.54, 6.339], [7.099, 0.85, 6.328], [1.597, 6.34, 5.997], [4.504, 10.257, 11.523], [3.923, 3.35, 13.244], [5.859, 1.824, 12.172], [4.735, 9.194, 9.006], [1.535, 9.738, 11.198], [6.748, 2.186, 5.461], [9.912, 1.36, 11.406], [2.865, 2.581, 6.464], [6.34, 3.605, 7.572], [8.898, 7.745, 6.386], [1.711, 3.65, 6.027], [1.023, 4.974, 6.638], [5.766, 0.5, 7.227], [4.314, 6.944, 10.631], [8.295, 6.586, 11.314], [5.43, 6.338, 6.103], [4.28, 2.982, 5.824], [4.147, 1.987, 10.238], [6.027, 9.98, 8.478], [9.657, 0.68, 8.158], [5.962, 2.434, 14.701], [5.428, 6.012, 7.718], [2.886, 7.628, 7.954], [1.308, 4.886, 8.24], [2.891, 4.544, 13.696], [1.587, 6.21, 10.405], [9.919, 5.189, 6.447], [6.347, 0.44, 9.791], [2.937, 5.586, 12.427], [6.574, 5.019, 8.355], [10.076, 2.051, 8.952], [5.82, 3.424, 6.031], [1.61, 3.047, 10.36], [5.261, 1.034, 10.864], [4.37, 8.691, 13.566], [3.21, 5.866, 10.82], [6.456, 7.503, 5.673], [4.021, 0.844, 13.87], [9.773, 4.926, 10.034], [7.07, 8.876, 7.887], [0.017, 9.24, 11.497], [4.936, 2.153, 13.526], [6.907, 4.716, 9.921], [8.268, 5.056, 10.847], [3.784, 10.007, 12.97], [9.298, 10.29, 11.054], [3.097, 2.569, 8.064], [2.08, 8.963, 5.868], [1.762, 10.338, 6.698], [2.645, 7.499, 6.349], [8.332, 1.097, 7.348], [2.472, 10.2, 8.142], [7.482, 9.965, 5.527], [10.321, 6.966, 8.397], [2.402, 8.757, 10.294], [4.007, 6.961, 5.66], [0.476, 5.754, 9.316], [2.157, 9.916, 12.702], [2.395, 1.121, 5.943], [9.292, 10.172, 9.403], [3.621, 4.524, 9.957], [0.201, 0.15, 7.027], [9.241, 6.435, 7.276], [7.943, 5.784, 7.967], [0.506, 1.879, 10.282], [3.154, 8.936, 8.876], [8.045, 10.111, 11.971], [3.099, 3.05, 9.618], [5.884, 4.93, 5.375], [6.005, 3.962, 21.939], [6.008, 7.462, 21.932], [8.533, 0.469, 22.133], [0.522, 7.455, 19.775], [8.53, 7.467, 22.13], [4.749, 0.462, 23.516], [6.033, 0.669, 19.817], [9.998, 3.965, 23.528], [3.279, 7.459, 22.123], [4.576, 10.278, 18.756], [9.908, 9.389, 19.731], [0.758, 0.475, 21.935], [9.122, 2.228, 16.202], [1.939, 5.679, 20.343], [4.75, 3.96, 23.522], [8.568, 2.358, 18.018], [3.0, 9.151, 18.304], [6.039, 2.214, 23.896], [4.675, 5.657, 20.262], [0.754, 3.962, 21.945], [9.999, 7.465, 23.517], [3.267, 5.734, 18.805], [8.559, 5.655, 18.588], [3.599, 2.208, 23.951], [1.632, 0.245, 18.067], [9.796, 4.061, 18.265], [0.79, 9.217, 23.879], [7.121, 7.427, 18.16], [2.167, 9.213, 22.412], [0.756, 7.461, 21.934], [3.283, 0.465, 22.126], [3.6, 9.21, 23.937], [8.556, 5.62, 16.505], [0.774, 0.5, 19.839], [5.831, 3.94, 19.732], [7.229, 3.914, 18.189], [8.849, 5.72, 23.95], [10.002, 0.466, 23.52], [6.009, 0.472, 21.937], [2.163, 2.212, 22.425], [9.97, 5.709, 20.083], [6.038, 9.213, 23.884], [4.799, 2.265, 19.575], [7.415, 5.715, 22.421], [0.677, 3.896, 19.772], [8.53, 3.966, 22.142], [8.749, 9.331, 16.558], [3.6, 5.715, 23.948], [5.9, 7.309, 19.814], [7.417, 9.217, 22.42], [1.87, 2.222, 20.308], [1.963, 4.193, 18.241], [8.337, 9.126, 18.488], [7.216, 2.327, 20.322], [4.747, 7.46, 23.511], [2.162, 5.71, 22.424], [8.851, 9.216, 23.948], [8.531, 7.46, 15.774], [0.789, 5.717, 23.896], [7.415, 2.216, 22.427], [2.957, 9.209, 16.373], [9.982, 1.918, 19.407], [9.628, 7.399, 18.23], [1.972, 9.15, 20.241], [4.374, 7.532, 18.518], [6.931, 9.156, 20.201], [7.21, 5.733, 20.199], [4.684, 4.518, 17.987], [8.851, 2.215, 23.955], [6.038, 5.714, 23.888], [0.791, 2.212, 23.899], [3.279, 3.961, 22.139], [3.469, 2.133, 17.489], [10.253, 7.405, 14.876], [0.724, 9.807, 15.483], [7.004, 7.164, 14.65], [1.858, 7.266, 18.262], [8.419, 4.091, 12.12], [7.502, 0.546, 18.373], [4.606, 7.526, 15.616], [1.352, 4.099, 13.862], [1.498, 0.596, 10.346], [0.559, 4.85, 16.096], [6.284, 7.96, 11.844], [10.524, 6.243, 12.596], [3.457, 5.202, 15.077], [6.237, 4.609, 15.777], [8.329, 2.003, 13.474]]}, "run_times": ["melt and quench of 2 cells with the learned potential PET-MAD, 64 runs (160 atoms): 2,282 to 7,462 s each on 4 vCPUs (AMD EPYC, Intel Xeon).", "r²SCAN relaxation, 126 runs (160 atoms): 100 to 864 s each on 16 vCPUs (AMD EPYC, Intel Xeon).", "HSE06 single point, 4 runs (160 atoms): 441 to 710 s each on 16 vCPUs (AMD EPYC, Intel Xeon)."]}